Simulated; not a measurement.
{"conductor": "HfSi2 (C49)", "space_group": "Cmcm (63)", "shape": "a free-standing (010) film with both faces ending in Si that, as cut, lies 2.10 Å above the next layer, of Hf", "atoms_in_the_bare_cut's_repeat": "Hf6Si14", "nominal_thickness_nm_at_r²SCAN's_lattice": 2.43, "series": ["The (010) films of HfSi2 (C49) with both faces ending in Si that, as cut, lies 2.10 Å above the next layer, of Hf"], "about": "The ballistic conductance counts the channels that are open along the current, with the atoms at rest. It's the most that this perfect periodic structure could pass, with ideal contacts, and isn't a resistivity: a real line conducts far less once it's longer than a mean free path, and roughness can scatter its surface's states most.", "method": "Plane-wave PAW DFT in VASP, in r²SCAN, PBEsol, RPBE and PBEsol+SOC, at 450 eV, with the datasets Si and Hf_pv, about 15 Å of vacuum and no dipole correction. The structure is r²SCAN's, and in PBEsol and RPBE it's scaled evenly to that method's own bulk volume, without being relaxed again. PBEsol+SOC adds spin–orbit coupling to PBEsol's converged potential, without further self-consistency. The self-consistent run, which gives the work function, has a Gaussian smearing of 0.06 eV, and k-points that span 60 Å or more. In its fixed potential we took the bands and their slopes at 523 k-points in r²SCAN, on a mesh that is 2 times as fine near the Fermi level. Our own script then continued each level linearly across its cell of that mesh, found the chemical potential at 300 K, and averaged the number of open channels over the electrons' energies. The bulk's values are calculated likewise, along the same direction. The nominal thickness is that of a layer that holds the conductor's atoms at the bulk's mean volume for an atom. The excess energy is at 0 K, over as much of the bulk crystal as its atoms make, with the rest as diamond Si. That is a lower bound, as the conductor may form a richer compound before it can stand beside that element. 1 fΩ m² is 10⁻¹⁵ Ω m², and one quantum is 77.5 µS.", "structure_found_by": "It's a flat cut through the crystal. It keeps r²SCAN's bulk lattice along its plane, in the shortest repeat. PBEsol relaxed all its atoms, both as cut and from a shaken start with no symmetry. The shaken one ended no lower, to within 7 meV, so r²SCAN then relaxed the other. Longer repeats and other packings weren't searched, so it needn't be the lowest form, and a real film might reconstruct or break up. r²SCAN's relaxation has 0.1 eV of smearing, and k-points that span 40 Å or more. With those it also tried a start with parallel moments and one with mixed signs. No moment of 0.1 μB stayed that lowers the cell by 3 meV, so the final runs start with no spin.", "tests": "Our sums gave free electrons' exact conductance within 1% in one, two and three dimensions, but they can miscount at a node or a small gap, usually upwards, unless the mesh there is very fine. Several metals' bulk conductances are within about 1% of those that a second code, our DFT code, gave by another method, and CoSi's and CuAl2's within 3%. A finer mesh moved most tested bulks' by at most about 1%. In seven films, of Cu, Ru, Mo, NiAl, MoP, CoSi and NbAs, a cutoff of 600 eV, 5 Å more vacuum, denser k-points or a finer mesh for the bands moved r²SCAN's conductance by at most 1.1%, its excess energy by 0.4% and its work function by 0.03 eV (0.7%). ", "lab_check": "The conductance hasn't been checked against measurements. The work functions missed our check, on 24 clean faces of ten elements, in films of 1.5 nm or more, against Derry, Kern and Worth's recommended values (as arXiv:1902.07811 quotes them). On average r²SCAN's were 0.28 eV (5.9%) off, PBEsol's 0.20 eV (4.2%) and RPBE's 0.41 eV (8.7%), mostly too low, where our mark was 5%. Their changes between faces were 38 to 43% off, against a mark of 35%, though about 89% had the right sign.", "results": {"r²SCAN": {"ballistic_conductance_along": {"[001]": {"in_quanta_of_2e2_over_h_per_nm_of_width": 13.8, "per_area_of_the_cross_section_per_fOhm_m2": 0.44, "the_bulk's_per_fOhm_m2": 0.417, "over_the_bulk's": 1.05, "quanta_with_the_chemical_potential_shifted_by_eV": {"-0.2": 16.4, "-0.1": 15.3, "+0.1": 13.1, "+0.2": 13.4}, "conductivity_over_the_bulk's_if_all_states_had_one_lifetime": 0.986}, "[100]": {"in_quanta_of_2e2_over_h_per_nm_of_width": 12.9, "per_area_of_the_cross_section_per_fOhm_m2": 0.411, "the_bulk's_per_fOhm_m2": 0.365, "over_the_bulk's": 1.13, "quanta_with_the_chemical_potential_shifted_by_eV": {"-0.2": 14.3, "-0.1": 13.7, "+0.1": 12.1, "+0.2": 12.3}, "conductivity_over_the_bulk's_if_all_states_had_one_lifetime": 0.986}}, "density_of_states_at_the_chemical_potential_per_eV_and_atom_of_the_conductor": 0.262, "the_bulk's_density_of_states": 0.216, "work_function_eV": 5.33, "excess_energy_eV_per_atom": 0.163, "excess_energy_per_nominal_surface_J_m2": 1.96}, "PBEsol": {"lengths_scaled_by": 0.9942, "ballistic_conductance_along": {"[001]": {"in_quanta_of_2e2_over_h_per_nm_of_width": 13.7, "per_area_of_the_cross_section_per_fOhm_m2": 0.441, "the_bulk's_per_fOhm_m2": 0.422, "over_the_bulk's": 1.05, "quanta_with_the_chemical_potential_shifted_by_eV": {"-0.2": 16.5, "-0.1": 15.7, "+0.1": 12.9, "+0.2": 13.5}, "conductivity_over_the_bulk's_if_all_states_had_one_lifetime": 0.962}, "[100]": {"in_quanta_of_2e2_over_h_per_nm_of_width": 13.1, "per_area_of_the_cross_section_per_fOhm_m2": 0.42, "the_bulk's_per_fOhm_m2": 0.375, "over_the_bulk's": 1.12, "quanta_with_the_chemical_potential_shifted_by_eV": {"-0.2": 14.4, "-0.1": 13.9, "+0.1": 12.1, "+0.2": 12.8}, "conductivity_over_the_bulk's_if_all_states_had_one_lifetime": 0.958}}, "density_of_states_at_the_chemical_potential_per_eV_and_atom_of_the_conductor": 0.291, "the_bulk's_density_of_states": 0.227, "work_function_eV": 5.27, "excess_energy_eV_per_atom": 0.144, "excess_energy_per_nominal_surface_J_m2": 1.76}, "RPBE": {"lengths_scaled_by": 1.0101, "ballistic_conductance_along": {"[001]": {"in_quanta_of_2e2_over_h_per_nm_of_width": 14.1, "per_area_of_the_cross_section_per_fOhm_m2": 0.445, "the_bulk's_per_fOhm_m2": 0.429, "over_the_bulk's": 1.04, "quanta_with_the_chemical_potential_shifted_by_eV": {"-0.2": 16.0, "-0.1": 15.5, "+0.1": 13.6, "+0.2": 14.3}, "conductivity_over_the_bulk's_if_all_states_had_one_lifetime": 0.977}, "[100]": {"in_quanta_of_2e2_over_h_per_nm_of_width": 13.5, "per_area_of_the_cross_section_per_fOhm_m2": 0.425, "the_bulk's_per_fOhm_m2": 0.379, "over_the_bulk's": 1.12, "quanta_with_the_chemical_potential_shifted_by_eV": {"-0.2": 14.4, "-0.1": 14.0, "+0.1": 12.8, "+0.2": 13.3}, "conductivity_over_the_bulk's_if_all_states_had_one_lifetime": 0.993}}, "density_of_states_at_the_chemical_potential_per_eV_and_atom_of_the_conductor": 0.297, "the_bulk's_density_of_states": 0.244, "work_function_eV": 5.14, "excess_energy_eV_per_atom": 0.137, "excess_energy_per_nominal_surface_J_m2": 1.61}, "PBEsol+SOC": {"lengths_scaled_by": 0.9942, "ballistic_conductance_along": {"[001]": {"in_quanta_of_2e2_over_h_per_nm_of_width": 12.9, "per_area_of_the_cross_section_per_fOhm_m2": 0.413, "the_bulk's_per_fOhm_m2": 0.416, "over_the_bulk's": 0.992, "quanta_with_the_chemical_potential_shifted_by_eV": {"-0.2": 15.5, "-0.1": 14.6, "+0.1": 12.0, "+0.2": 12.5}, "conductivity_over_the_bulk's_if_all_states_had_one_lifetime": 0.927}, "[100]": {"in_quanta_of_2e2_over_h_per_nm_of_width": 12.2, "per_area_of_the_cross_section_per_fOhm_m2": 0.39, "the_bulk's_per_fOhm_m2": 0.369, "over_the_bulk's": 1.06, "quanta_with_the_chemical_potential_shifted_by_eV": {"-0.2": 13.9, "-0.1": 13.1, "+0.1": 11.3, "+0.2": 12.2}, "conductivity_over_the_bulk's_if_all_states_had_one_lifetime": 0.909}}, "density_of_states_at_the_chemical_potential_per_eV_and_atom_of_the_conductor": 0.294, "the_bulk's_density_of_states": 0.231}}, "agreement_on_the_conductance_per_area": {"[001]": {"range_across_methods_as_percent_of_their_mean": 7, "it_is": "within 3% of the bulk's in at least one method"}, "[100]": {"range_across_methods_as_percent_of_their_mean": 9, "it_is": "above the bulk's in every method"}}, "inside_the_film": {"about": "In r²SCAN. The shares of the conductance along [001] weigh each state by its projections on the atoms' spheres, which favour d orbitals.", "layers": 16, "spacings_of_the_top_layers_in_the_bulk_and_here_A": [[2.103, 2.207], [0.769, 0.608], [1.549, 1.604]], "percent_of_the_conductance_by_layer_from_the_top": [["Si2", 14.0], ["Hf", 13.1], ["Si", 2.3], ["Si", 1.8], ["Hf", 7.4], ["Si2", 2.8], ["Hf", 7.0], ["Si", 1.6], ["Si", 1.6], ["Hf", 7.0], ["Si2", 2.8], ["Hf", 7.4], ["Si", 1.8], ["Si", 2.3], ["Hf", 13.1], ["Si2", 14.0]]}, "structure_in_r²SCAN": {"repeat_A": [[3.6376, 0.0, 0.0], [0.0, 3.6583, 0.0]], "currents'_directions": {"[001]": [1.0, 0.0, 0.0], "[100]": [0.0, 1.0, 0.0]}, "atoms_A": [["Si", 2.728, 3.658, 7.476], ["Si", 4.547, 1.829, 7.484], ["Hf", 4.547, 3.658, 9.687], ["Si", 2.728, 1.829, 10.295], ["Si", 4.547, 1.829, 11.899], ["Hf", 2.728, 3.658, 12.697], ["Si", 2.728, 1.829, 14.794], ["Si", 4.547, 3.658, 14.799], ["Hf", 4.547, 1.829, 16.91], ["Si", 2.728, 3.658, 17.673], ["Si", 4.547, 3.658, 19.227], ["Hf", 2.728, 1.829, 19.99], ["Si", 2.728, 3.658, 22.101], ["Si", 4.547, 1.829, 22.106], ["Hf", 4.547, 3.658, 24.203], ["Si", 2.728, 1.829, 25.001], ["Si", 4.547, 1.829, 26.605], ["Hf", 2.728, 3.658, 27.213], ["Si", 2.728, 1.829, 29.416], ["Si", 4.547, 3.658, 29.424]]}, "run_times": ["r²SCAN relaxation of a bulk crystal, in VASP, 4 runs (2 to 6 atoms): 14 to 372 s each on 16 vCPUs (AMD EPYC, Intel Xeon).", "r²SCAN bands of a bulk crystal, in VASP (6 atoms): 3,902 s on 32 vCPUs (Intel Xeon).", "PBEsol relaxation of a bulk crystal, in VASP, 4 runs (2 to 6 atoms): 5 to 197 s each on 16 vCPUs (Intel Xeon).", "PBEsol bands of a bulk crystal, in VASP (6 atoms): 1,772 s on 32 vCPUs (Intel Xeon).", "RPBE relaxation of a bulk crystal, in VASP, 4 runs (2 to 6 atoms): 10 to 312 s each on 16 vCPUs (AMD EPYC, Intel Xeon).", "RPBE bands of a bulk crystal, in VASP (6 atoms): 1,816 s on 32 vCPUs (AMD EPYC).", "PBEsol bands with spin–orbit coupling of a bulk crystal, in VASP (6 atoms): 18,335 s on 32 vCPUs (AMD EPYC).", "PBEsol relaxation of a film, in VASP, 2 runs (20 atoms): 912 to 1,684 s each on 16 vCPUs (AMD EPYC).", "r²SCAN relaxation of a film, in VASP (20 atoms): 3,717 s on 16 vCPUs (AMD EPYC).", "r²SCAN single point of a film, in VASP, 2 runs (20 atoms): 1,229 to 1,976 s each on 16 vCPUs (AMD EPYC, Intel Xeon).", "r²SCAN bands of a film, in VASP (20 atoms): 11,682 s on 16 vCPUs (AMD EPYC).", "r²SCAN single point of a bulk crystal, in VASP, 2 runs (2 to 6 atoms): 27 to 665 s each on 16 vCPUs (AMD EPYC).", "PBEsol bands of a film, in VASP (20 atoms): 3,162 s on 16 vCPUs (AMD EPYC).", "PBEsol single point of a bulk crystal, in VASP, 2 runs (2 to 6 atoms): 9 to 191 s each on 16 vCPUs (AMD EPYC, Intel Xeon).", "RPBE bands of a film, in VASP (20 atoms): 3,268 s on 16 vCPUs (AMD EPYC).", "RPBE single point of a bulk crystal, in VASP, 2 runs (2 to 6 atoms): 9 to 192 s each on 16 vCPUs (AMD EPYC).", "PBEsol bands with spin–orbit coupling of a film, in VASP (20 atoms): 22,163 s on 16 vCPUs (AMD EPYC)."]}